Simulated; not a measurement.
{"formula": "HfGa2Ge", "space_group": "I4/mmm", "property": "orbital make-up of the electronic states", "method": {"name": "r²SCAN, with Löwdin's projections of the states", "program": "our DFT code", "known_error": "In our tests on 61 crystals, our DFT code and VASP agreed within 0.05 eV on a centre and 1 point on a share nine times in ten, but another choice of orbitals often changes a share by 10 to 60% of itself, and typically moves a centre by 0.1 eV, or by 0.3 for an early metal's d and 0.7 for a metal's p."}, "notes": ["Our DFT code projects the states on free atoms' orbitals, made orthogonal by Löwdin's method, and our own script averages over energy, so counts and shares are approximate.", "A shell's centre is the mean energy of the middle 80% of its filled states, over all its element's atoms, and its marks are the means around their 10% and 90% points. Its count includes its share of the bonds, so a formally empty shell has one too.", "Energies are from the Fermi level, and states are counted down to −17 eV. A shell may have gaps between its marks, so its centre is a mean and needn't be a level. Weight in a distant band can pull a mark far out, and the centre too.", "Densities of states are of both spins, and are converged to about 5%, except beside narrow peaks and in dips. Those at the Fermi level are averaged over about 0.1 eV, so beside a steep edge they take in its tail.", "The rest of the states lies in shells that aren't named, such as most elements' outer s, or in no orbital, as between the atoms. Most metals' empty p shells aren't projected on, so their neighbours' counts and shares take in part of that weight.", "These states are calculated without spin–orbit coupling, which would split Hf 5d."], "values": {"filled_shells": {"Hf 5d": {"electrons_per_atom": 3.3, "centre_eV": -3.25, "lower_mark_eV": -8.1, "upper_mark_eV": -0.8}, "Ga 4s": {"electrons_per_atom": 1.0, "centre_eV": -6.9, "lower_mark_eV": -11.0, "upper_mark_eV": -2.4}, "Ga 4p": {"electrons_per_atom": 2.1, "centre_eV": -4.47, "lower_mark_eV": -10.2, "upper_mark_eV": -1.3}, "Ge 4s": {"electrons_per_atom": 1.3, "centre_eV": -8.99, "lower_mark_eV": -11.7, "upper_mark_eV": -3.7}, "Ge 4p": {"electrons_per_atom": 2.5, "centre_eV": -4.17, "lower_mark_eV": -8.2, "upper_mark_eV": -1.4}}, "states_at_the_fermi_level_per_eV_per_atom": 0.57, "mean_states_per_eV_per_atom_in_ranges_from_the_fermi_level": {"−1.5 to 0 eV": 0.27, "−0.3 to 0 eV": 0.39, "0 to 0.3 eV": 0.6, "0 to 1.5 eV": 0.46}, "shares_at_the_fermi_level_percent": {"Hf 5d": 31, "Ge 4p": 27, "Ga 4p": 17, "Ga 4s": 16, "Ge 4s": 2, "the rest": 6}, "states_at_the_fermi_level_per_eV_per_atom_of_its_element": {"Hf 5d": 0.7, "Ga 4s": 0.19, "Ga 4p": 0.2, "Ge 4s": 0.056, "Ge 4p": 0.61}}, "structure": {"cell": {"a": 3.839, "c": 9.264}, "sites": [["Hf", "2a", 0, 0, 0], ["Ga", "4d", 0, 0.5, 0.25], ["Ge", "2b", 0, 0, 0.5]], "relaxed_in": "r²SCAN", "starting_structure": "a calculated one from the Alexandria database"}, "ground_state": {"method": "r²SCAN", "program": "our DFT code", "energy_above_hull_meV_per_atom": 98, "magnetic_order": "none"}, "notes_on_the_results": {"notes": ["Within 1.5 eV of the Fermi level the density of states, per eV and atom and averaged over about 0.1 eV, is highest (0.62) at +0.10 eV. Within 1.5 eV of the Fermi level it is lowest (0.18) at −0.60 eV."]}, "run_times": {"this_property": ["Our DFT code, r²SCAN single point with density of states (4 atoms, 10×10×10 k-mesh, 19×19×19 k-mesh for the density of states): 30 s on 4 vCPUs (AMD EPYC)."]}}